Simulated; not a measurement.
{"step": "W(CH3)6* → W(CH2)(CH3)5* + H*", "covered_by": "N(CH3)2*, 4 in the cell, or 3.2 a nm²", "face": "tetragonal WSi₂(112)", "about": "Part of a network of reactions for the thermal atomic layer deposition of WSi2 on itself. The slab was cut from the crystal at rev-vdW-DF2's lattice (a = 3.226, c = 7.858 Å), and is 8.4 Å thick, with its lowest 57% of atoms held and Si outermost. In rev-vdW-DF2 it had the lowest surface energy of 19 endings of 9 low-index faces that aren't polar, each in its smallest cell, at chemical potentials midway between those of the film's equilibria with its two neighbouring solids. In rev-vdW-DF2's tests of this slab with Cl, CO and an adatom, a finer k-mesh than the energies' moved an energy of adsorption by up to 0.005 eV (0.3%), a wider cell (where the site was the same) by 0.04 eV (2.4%), and more held layers by 0.09 eV (5.5%), where the percentages are of those energies' mean size. Its outer atoms shift off their symmetric places, in patterns that lie within 0.02 eV a cell of one another. The film is taken to be this form of the crystal, though it may grow in another, or be amorphous.", "method": "Plane-wave PAW DFT in our DFT code. rev-vdW-DF2 made the structures and vibrations, from starts that learned potentials proposed, and r²SCAN+rVV10, optB88-vdW and RPBE are single points on those structures. optB88-vdW is close kin to rev-vdW-DF2, so their agreement shows little. RPBE has no dispersion, so it binds large fragments too weakly, to the slab and to each other. A star marks what is adsorbed. Energies are electronic, with no zero-point energy unless they say so. PET-MAD ran with D3 dispersion. The slab is W24Si60, with its lowest 48 atoms held, in a cell of 1.24 nm² by 30 Å, with a dipole correction. Its k-mesh is 2×2 shifted for structures and 3×3 for energies, which are extrapolated from a Gaussian smearing of 0.2 eV. Each energy had a search for lower electronic states. rev-vdW-DF2's also tested for a magnet, and the other methods have spin only where it found one. In a bond or a structure the slab's atoms are marked (s) and the layer's (l), and z is from the slab's highest atom under the layer alone. Atoms count as bonded within 1.22 times the sum of their covalent radii plus 0.1 Å, and hollows of different stacking aren't told apart. Wavenumbers are with the slab held still, so by the reduced mass the stretch of a bond to one of its atoms is too low, by up to about half where that atom is much the lighter. The layer is held still too, so the stretch of a heavy atom's bond to one of its light atoms can be several times too low. The layer's copies are spectators, and whatever the equation names is added to them. Every structure has that same count, which stay whole on the slab but are arranged anew, and its energy is taken against the layer alone, as its own search arranged it, which needn't be the lowest way. What is added can squeeze the spectators into the rest of a small cell, which can cost more than on a wide face at this coverage. Only a metal atom that is added, bare or in a complex, may bond to spectators, and not if one of its ligands is their like. Any other bond to one counts as another species, and so as another step. Whether such a layer would form, or last at a process's temperature, isn't tested here. Each reactant and product is at its lowest found, in a cell of its own with the whole layer. But W(CH3)6* was sought by landing the free molecule, so a lower form may lie behind a barrier. A path may pass through such a form, and the values still count from the given one.", "the_layer_alone_in_rev-vdW-DF2": {"copies_by_their_bonds": {"N to 1 Si": 4}}, "search": "The learned potential PET-MAD began 18 scans and 40 guesses with the bonds half made, tried tops in 64 further arrangements of the spectators, and refined the lowest. DFT tried 3 of its lowest paths, and a lower one may exist. Moves between sites, of the spectators too, are taken to be faster than the step.", "known_errors": ["Against 15 barriers of small molecules on Ru, Rh, Ir and NiAl, derived from measurements (three are those of functionals that match molecular beams, one of them RPBE), the mean absolute error was 0.41 eV (46% of the mean size) in rev-vdW-DF2, 0.50 (55%) in r²SCAN+rVV10, 0.35 (39%) in optB88-vdW and 0.16 (18%) in RPBE. On average rev-vdW-DF2 put the 7 from the gas 0.56 eV (77%) too low, the 5 splittings on the surface 0.29 eV (31%) too low and the 3 recombinations 0.28 eV (22%) too high. In rev-vdW-DF2, 29 differences between them of over 0.2 eV (0.87 on average) were 58% off, and 86% had the right sign. So rev-vdW-DF2 missed our pass mark (0.2 eV and 25%, with differences under 50% off and 85% right in sign). RPBE met it. Trends between faces are barely tested. No measured case had a halogen, a precursor or a large ligand, or was on Mo or a silicide.", "In all 26 whole reactions that were checked against tabulated enthalpies (of metal halides, carbonyls and RuO₄), all four methods put the way from the gaseous precursor to the film too far uphill, by a mean 1.6 to 1.9 eV a molecule (47% to 57% of the mean size). Their spread doesn't show this error, and how it's shared among the steps is unknown.", "That check is of clean faces. Among spectators only two values were checked, water's binding among O on Ru and CO's barrier to burning among O on Rh (with 0.44 of a layer, against the measured 0.5), and the mean absolute error was 0.18 eV (20% of the mean size) in rev-vdW-DF2, 0.33 (37%) in r²SCAN+rVV10, 0.18 (21%) in optB88-vdW and 0.27 (30%) in RPBE. These are too few for a pass.", "A lower arrangement may exist. A fragment that is no step's reactant has seldom had such a start.", "It found one for 1 of the 2 that had none.", "In 14 random cases with no spin in the narrower cells, VASP's r²SCAN+rVV10 gave the saddles' heights over their two ends within 0.008 eV of this program's on average (1.0% of their mean size), and 0.04 eV at worst."], "outcome": "The top is a saddle that was converged on DFT's forces, with a negative curvature along its mode. DFT relaxations from its two sides gave the structures before and after it. Those could stop at 0.05 eV/Å, so either may be a shelf and no true minimum.", "top_above_the_reactants_eV": {"covered": {"rev-vdW-DF2": 1.39, "r²SCAN+rVV10": 1.56, "optB88-vdW": 1.36, "RPBE": 1.54, "range": "0.20 eV, 14% of their mean size (0.20 eV without RPBE)"}}, "top_above_the_free_molecule_eV": {"covered": {"rev-vdW-DF2": 0.79, "r²SCAN+rVV10": 0.9, "optB88-vdW": 0.54, "RPBE": 2.09, "range": "1.55 eV, 144% of their mean size (0.36 eV without RPBE)", "signs": "agree"}}, "rates": {"about": "By transition-state theory, at kT/h over the highest in free energy of the top and the two sides, with no tunnelling, diffusion or count of equivalent paths. Where two fragments meet, a constant is per site, and is to be multiplied by both coverages. The adsorbate's atoms vibrate harmonically on a rigid slab, with imaginary modes and those under 50 cm⁻¹ raised to that, which understates the entropy of what is loosely bound. They leave out the layer's own vibrations and the entropy of its arrangements. The products apart have no energy here, so no rise to them is counted.", "°C": [200, 300, 400], "forward": {"rev-vdW-DF2_zero_point_change_to_the_top_eV": -0.2, "rev-vdW-DF2_prefactor_over_the_top_at_300_°C_per_s": "3.7e+12", "log10_rate_constant_per_s": {"rev-vdW-DF2": [-0.2, 2.1, 3.7], "r²SCAN+rVV10": [-2.0, 0.6, 2.5], "optB88-vdW": [0.1, 2.4, 4.0], "RPBE": [-1.7, 0.8, 2.6], "range": [2.1, 1.8, 1.5], "range_without_RPBE": [2.1, 1.8, 1.5]}}, "from_the_gas": {"about": "Of an ideal gas that is trapped at every collision, and then either leaves or takes this step, on 15 sites a nm². It assumes a free way to where the path begins, which may be a ready hole in the layer, so the real chance may be orders of magnitude lower.", "collisions_per_site_and_s_at_10_Pa": [4900.0, 4400.0, 4100.0], "log10_chance_per_collision_if_the_way_in_is_free": {"rev-vdW-DF2": [-11.3, -9.9, -8.9], "r²SCAN+rVV10": [-12.4, -10.9, -9.7], "optB88-vdW": [-8.5, -7.6, -7.0], "RPBE": [-25.1, -21.3, -18.6], "range": [16.6, 13.7, 11.6], "range_without_RPBE": [3.9, 3.3, 2.7]}}}, "in_rev-vdW-DF2": {"apart": {"W(CH3)6*": "it lies clear of the slab"}, "along_the_path": {"before": {"eV_against_the_top_on_the_structures_mesh": -1.33, "parting_C10–H11_Å": 1.1, "bonded": "it lies clear of the slab"}, "top": {"eV_against_the_top_on_the_structures_mesh": 0.0, "parting_C10–H11_Å": 2.02, "bonded": "H to 1 Si"}, "after": {"eV_against_the_top_on_the_structures_mesh": -0.02, "parting_C10–H11_Å": 2.46, "bonded": "H to 1 Si"}}, "at_the_top": {"bonds_to_the_slab_Å": {"H11–Si(s)": [1.55]}, "own_bonds_Å": {"W1–C2": 2.15, "W1–C6": 2.16, "W1–C10": 1.98, "W1–C14": 2.21, "W1–C18": 2.23, "W1–C22": 2.22}, "bader_charge_e": -0.81, "bader_charges_e": {"W1": 1.99, "C2": -0.34, "C6": -0.34, "C10": -0.47, "C14": -0.3, "C18": -0.32, "C22": -0.29}, "work_function_eV": {"the_layer_alone": 3.76, "with_it": 4.74}, "wavenumbers_cm-1": "48i 28 31 56 68 84 90 100 126 146 177 191 215 229 239 258 285 306 316 355 405 430 435 455 475 496 518 544 585 606 639 659 666 680 683 700 709 714 736 763 767 1074 1139 1154 1159 1178 1290 1363 1365 1369 1380 1383 1387 1396 1409 1415 1429 1582 2881 2908 2910 2915 2917 2966 2977 2979 2981 2987 2991 2997 3006 3012 3020 3026 3083", "to_the_nearest_spectators_Å": ["H13–H(l) 2.15", "H3–H(l) 2.31", "H7–H(l) 2.37"]}}, "notes": ["The clean face's top is no saddle.", "In RPBE the reactant lies above the free molecule at this structure, so barriers and rates from that state mean little there."], "run_times": ["a search for a fragment's layers with the learned potential PET-MAD (165 atoms): 5,395 s on 16 vCPUs (AMD EPYC).", "anneals by molecular dynamics, and relaxations with a learned potential, and not DFT (120 atoms): 59 s on one shared H100.", "relaxations with a learned potential, and not DFT (120 atoms): 2 s on one shared H100.", "rev-vdW-DF2 relaxation of a slab in our DFT code, 5 runs (120 atoms): 262 to 595 s each on 16 vCPUs (AMD EPYC, Intel Xeon).", "rev-vdW-DF2 single point on a slab in our DFT code, with a search for lower electronic states, 3 runs (120 atoms): 31 to 421 s each on 16 vCPUs (AMD EPYC, Intel Xeon).", "a search for a fragment's poses with the learned potential PET-MAD (109 atoms): 964 s on 16 vCPUs (AMD EPYC).", "a search for a step's saddles with the learned potential PET-MAD, 2 runs (109 to 145 atoms): 3,078 to 3,240 s each on 16 vCPUs (AMD EPYC, Intel Xeon).", "a search for a fragment's poses among spectators with the learned potential PET-MAD (145 atoms): 639 s on 16 vCPUs (AMD EPYC).", "rev-vdW-DF2 search for a saddle and its ends in our DFT code, with the learned potential PET-MAD choosing the steps (145 atoms): 4,581 s on 16 vCPUs (Intel Xeon).", "r²SCAN+rVV10 single point on a slab in our DFT code, with a search for lower electronic states, 2 runs (120 to 145 atoms): 237 to 277 s each on 16 vCPUs (AMD EPYC, Intel Xeon).", "optB88-vdW single point on a slab in our DFT code, with a search for lower electronic states, 2 runs (120 to 145 atoms): 84 to 101 s each on 16 vCPUs (Intel Xeon).", "RPBE single point on a slab in our DFT code, with a search for lower electronic states, 2 runs (120 to 145 atoms): 40 to 98 s each on 16 vCPUs (AMD EPYC, Intel Xeon).", "rev-vdW-DF2 single point on a slab in our DFT code, with a search for lower electronic states (145 atoms): 400 s on 32 vCPUs (AMD EPYC).", "rev-vdW-DF2 force constants of an adsorbate by finite differences in our DFT code, 5 runs (145 atoms): 913 to 3,204 s each on 16 vCPUs (AMD EPYC, Intel Xeon)."]}